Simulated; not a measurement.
{"formula": "CeNpS4", "space_group": "P4/mmm", "property": "magnetic ground state among collinear orders", "method": {"name": "r²SCAN", "program": "dft", "known_error": "On compounds of Ce, Yb and the actinides in our tests, it told rightly whether a magnet has a net moment or is an antiferromagnet in 29 of 41, and gave moments to 30 of 43 that have no magnetic order."}, "notes": ["The moments are spins alone, and a site's is that within a sphere whose radius is about 0.4 of its atom's shortest bond.", "The values with spin–orbit coupling rest on a further run, with no atom moved and the spins started along c. All the others leave it out. A small change in an actinide's spin doesn't show that the coupling matters little.", "r²SCAN leaves the 4f electron of trivalent Ce at the Fermi level, which can make an insulator a metal. A partly filled 4f shell has several states in r²SCAN, and a calculation can end in one that is up to 0.1 eV per atom above the lowest.", "A partly filled 5f shell has several states in r²SCAN, and a calculation can end in one that is up to 0.1 eV per atom above the lowest, with another gap and another ranking of the magnetic orders.", "The moments on neptunium are the spins alone, without the orbital moment, which opposes the spin and is usually as large or larger. The real moments on neptunium, and their order, may be quite different, or they may vanish.", "r²SCAN puts the filled 5f levels of neptunium too high and the empty ones too low, so the real gap may be much wider than r²SCAN's.", "With spin–orbit coupling a gap in r²SCAN is usually too narrow, so it needn't be nearer the real one than the gap without."], "caution": "Some of these results are doubtful; see the notes after them.", "values": {"magnetic_order": "antiferromagnetic", "kind_of_order_is_decided_in_this_method": false, "net_moment_μB_per_formula_unit": 0.0, "site_moments_μB": {"Np": [2.94, -2.94], "S": [0.03, -0.03]}, "with_spin_orbit": {"sizes_of_spin_moments_μB": {"Np": 2.79}}, "without_it_on_the_same_k_points": {"sizes_of_spin_moments_μB": {"Np": 2.94}}, "list_of_orders": [{"order": "the ground state's order (spins opposed in none of the Np–Np pairs at 4.61 Å and 1/3 at 6.53 Å)", "energy_meV_per_magnetic_atom": -0.4}, {"order": "spins opposed in none of the Np–Np pairs at 4.61 Å and 1/6 at 6.53 Å", "energy_meV_per_magnetic_atom": -0.2}, {"order": "parallel spins", "energy_meV_per_magnetic_atom": 0}, {"order": "spins opposed in half of the Np–Np pairs at 4.61 Å and all at 6.53 Å", "energy_meV_per_magnetic_atom": 0.9}, {"order": "spins opposed in all of the Np–Np pairs at 4.61 Å and 1/3 at 6.53 Å", "energy_meV_per_magnetic_atom": 8.2}]}, "structure": {"cell": {"a": 4.613, "c": 6.532}, "sites": [["Ce", "1a", 0, 0, 0], ["Np", "1d", 0.5, 0.5, 0.5], ["S", "4i", 0, 0.5, 0.2538]], "relaxed_in": "r²SCAN", "starting_structure": "a calculated one from the Alexandria database"}, "ground_state": {"method": "r²SCAN", "program": "dft", "energy_above_hull_meV_per_atom": 49}, "notes_on_the_results": {"notes": ["By their coarse meshes of k-points, the list's energies can be several meV off.", "The magnetic order is undecided, since the lowest states are too close to rank with confidence. One of them has a net moment of 3.0 μB per formula unit, and the values are for another. Spins are parallel out to 4.61 Å, and opposed in 1/3 of the Np–Np pairs at 6.53 Å and in all at 8.00 Å. The spins form alternating (001) layers, 6.5 Å apart.", "This is the lowest state found from nine collinear starts. The list's distances and energies, per Np, are from rougher runs with fewer k-points, on the structure relaxed from parallel spins. With the full k-points, and relaxed only where that promised a gain, this state lies 0.4 meV per Np below parallel spins. Relaxing this order promised next to no gain, so its structure is the one to which the parallel start relaxed. The gap depends on the order: in r²SCAN and on the same k-points, another state, with a net moment of 3.0 μB per formula unit, has a gap that is 0.09 eV narrower. In the rougher runs, an opposed order at +3.0 meV per Np has a gap in r²SCAN that is 0.18 eV wider than parallel spins'. The list leaves out further states, from +2.5 up.", "Its Ce comes out tetravalent, with no moment, which is doubtful in a compound without N, O, F or Cl: in our tests Ce was trivalent in all 30 such compounds that had a gap and a measured structure, though most of their formulas ask for that. So the real crystal, if it exists, may have moments on Ce, and then a narrower gap or none, whatever the method's usual error."]}}